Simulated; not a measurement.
{"formula": "C8H6Br2I3S6", "space_group": "Cmcm", "property": "electric field gradients and quadrupole couplings", "method": {"name": "r²SCAN+rVV10", "program": "dft", "known_error": "In our tests on 74 crystals, none a known magnet or with a U, 83 quadrupole couplings lay typically 10% from the measured ones, but small ones can be far off, and in four salts with nearly degenerate d orbitals Fe's Mössbauer splittings were mostly 1.6 to 3 times too large."}, "notes": ["The gradients are for atoms at rest. Vzz is the tensor's principal value of largest size. A coupling is the size of eQVzz/h, for the isotope's tabulated quadrupole moment Q (Stone, IAEA, INDC(NDS)-0833, 2021). A site's number counts its element's sites in the structure's order.", "Spin–orbit coupling is left out, which can move the gradients at and beside I. In our tests it moved some heavy elements' by next to nothing, and Bi's in Bi₂Se₃ by over half.", "The gradients are those of the magnetic state, whose order, uneven filling of the orbitals or slight distortion can give a site a gradient or an asymmetry that the structure's symmetry forbids. Where it makes a site's atoms differ, the largest is given. An NQR line leaves out the hyperfine field of that order, which would split it.", "Our tests had no ²H. Where water or a CH₃, NH₃ or NH₄ group turns, a measured coupling is an average, and can be far smaller.", "The remaining notes are on the crystal's structure and ground state.", "Without a U, r²SCAN+rVV10 can turn an insulating salt or complex with moments into a metal."], "caution": "Some of these results are doubtful; see the notes after them.", "structure": {"cell": {"a": 7.074, "b": 16.193, "c": 16.415}, "sites": [["C", "4c", 0, 0.1051, 0.25], ["C", "4c", 0, 0.1903, 0.25], ["C", "8f", 0, 0.0479, 0.708], ["C", "8f", 0, 0.1022, 0.5496], ["C", "8f", 0, 0.3429, 0.209], ["H", "8f", 0, 0.1581, 0.5126], ["H", "16h", 0.1281, 0.067, 0.5368], ["S", "8f", 0, 0.0477, 0.1615], ["S", "8f", 0, 0.1393, 0.653], ["S", "8f", 0, 0.2477, 0.1609], ["I", "4c", 0, 0.6502, 0.25], ["I", "8f", 0, 0.3538, 0.5718], ["Br", "8f", 0, 0.4376, 0.1442]], "relaxed_in": "r²SCAN+rVV10", "starting_structure": "a measured one from the Crystallography Open Database"}, "values": {"sites": {"C1": {"Vzz_1e21_V_per_m2": 2.01, "asymmetry": 0.26}, "C2": {"Vzz_1e21_V_per_m2": 1.69, "asymmetry": 0.14}, "C3": {"Vzz_1e21_V_per_m2": 1.53, "asymmetry": 0.44}, "C4": {"Vzz_1e21_V_per_m2": 2.97, "asymmetry": 0.02}, "C5": {"Vzz_1e21_V_per_m2": 2.19, "asymmetry": 0.14}, "H1": {"Vzz_1e21_V_per_m2": 2.77, "asymmetry": 0.05, "isotope": "2H", "quadrupole_coupling_size_MHz": 0.191, "highest_NQR_line_MHz": 0.146}, "H2": {"Vzz_1e21_V_per_m2": 2.75, "asymmetry": 0.04, "isotope": "2H", "quadrupole_coupling_size_MHz": 0.19, "highest_NQR_line_MHz": 0.144}, "S1": {"Vzz_1e21_V_per_m2": 19.0, "asymmetry": 0.79, "isotope": "33S", "quadrupole_coupling_size_MHz": 31.9, "highest_NQR_line_MHz": 17.6}, "S2": {"Vzz_1e21_V_per_m2": -23.2, "asymmetry": 0.81, "isotope": "33S", "quadrupole_coupling_size_MHz": 38.9, "highest_NQR_line_MHz": 21.5}, "S3": {"Vzz_1e21_V_per_m2": 19.5, "asymmetry": 0.94, "isotope": "33S", "quadrupole_coupling_size_MHz": 32.7, "highest_NQR_line_MHz": 18.6}, "I1": {"Vzz_1e21_V_per_m2": 146, "asymmetry": 0.03, "isotope": "127I", "quadrupole_coupling_size_MHz": 2426, "highest_NQR_line_MHz": 728}, "I2": {"Vzz_1e21_V_per_m2": 64.3, "asymmetry": 0.09, "isotope": "127I", "quadrupole_coupling_size_MHz": 1070, "highest_NQR_line_MHz": 321}, "Br": {"Vzz_1e21_V_per_m2": 85.4, "asymmetry": 0.09, "Vzz_axis": "towards a neighbouring C", "isotope": "79Br", "quadrupole_coupling_size_MHz": 637, "highest_NQR_line_MHz": 319}}}, "ground_state": {"method": "r²SCAN+rVV10", "program": "dft", "energy_above_hull_meV_per_atom": 207, "magnetic_order": "ferromagnetic", "kind_of_order_is_decided_in_this_method": false}, "notes_on_the_results": {"notes": ["Among the atoms of Br, Vzz lies along 2 different directions.", "By Löwdin's projections, Br's p orbital along the axis of Vzz holds 1.12 electrons, and the two across it 1.92 each on average. These counts move charge from anions to cations, so they compare only between sites with like neighbours, and to about 0.03 electron. In our tests such counts followed large changes of a gradient, but not always those of about 10%.", "At C1, C2, C3, C4, C5, H1, H2, S1, S2, S3, I1 and I2, a coarser mesh of k-points may change the gradient by up to a quarter, or by 0.04 × 10²¹ V/m² where it is small.", "Where the asymmetry is near 1, Vzz's sign and axis say little.", "The remaining notes are on the crystal's structure and ground state.", "The magnetic order is undecided, since the lowest states are too close to rank with confidence. DFT often gives a metal weak moments that the real one lacks, so this one's may not be real.", "The ground state's Fermi level lies about 0.4 eV above a gap of about 0.6 eV, with 2 electrons between them for every 50 atoms, and about 0.4 eV below a gap of about 0.6 eV, with 2 holes between them for every 50 atoms."]}, "run_times": {"this_property": ["r²SCAN+rVV10 single point with electric field gradients, 2 runs (50 atoms, spin-polarised): 88 s (144 k-points) and 1.7 min (81 k-points) on 16 vCPUs.", "r²SCAN+rVV10 single point (50 atoms, 108 k-points, spin-polarised): 2.9 min on 16 vCPUs (Intel Xeon).", "Together these used 97 vCPU-minutes."]}}